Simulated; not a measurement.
{"formula": "BaZrO3", "space_group": "R-3c", "property": "doping limits", "method": {"name": "r²SCAN supercells of the charged native defects, at one k-point, corrected for their size, and set against HSE06's band edges", "program": "VASP 6.6.1, with our DFT code for the band edges and the permittivity, and pydefect 0.10.1 for the correction", "known_error": "Where two crystals' limits differed by 0.75 eV or more, the one with the lower value had reached the higher measured carrier density in 26 of 26 p-type pairs, mostly against three oxides, and 36 of 47 n-type ones, and in wide gaps the limits can be too hopeful by 0.7 eV or more."}, "notes": ["The limits are from vacancies of Ba, Zr and O; interstitial Ba, Zr and O; the antisites O on Ba, O on Zr, Ba on O, Zr on O, Zr on Ba and Ba on Zr. Net charges are in brackets, with any spin. With its electrons paired, each is taken at its usual charges, or, if it has none, at growing charges of both signs, up to one that is too great for it, and beyond 4 only as far as its ions' full charges lead. Unpaired electrons are tried where one of those states has a level for them. A listed state needn't be the defect's stable one anywhere in the gap, and at a high charge may include carriers that the host traps beside it. The supercell has 60 atoms, and its images lie 10.3 Å apart. There, at one mean-value k-point, away from Γ, VASP relaxed 67 defect structures with PBEsol, and then, with r²SCAN, each defect's best at each charge that it held. A relaxation stops, often at its first step in the second functional, once it is predicted to gain under 4 meV more in the first or 8 meV in the second, and that gain is counted. One that runs out of steps may have up to 50 meV left. The size correction (after Kumagai and Oba) uses a static permittivity of 53 to 54 by axis.", "A limit is the Fermi level at which the first of these native defects costs nothing, and says nothing of whether a dopant dissolves or is shallow.", "Aligned by the mean electrostatic potential, HSE06's valence-band top lies 0.72 eV below r²SCAN's, and its conduction-band bottom 0.29 eV above r²SCAN's, whose gap is 3.69 eV with the supercell's settings. HSE06 can make a gap this wide too narrow, and both limits too hopeful. In our tests the limits were up to 0.7 eV too hopeful in main-group oxides and nitrides, and the gaps fell shortest in salts, while those of titanates and a tantalate were about right. The chemical potentials are bounded by the crystal's competing phases, calculated in our DFT code with r²SCAN at 0 K, and by O₂ at 1000 K and 1 bar, with free energies from CODATA and the NIST-JANAF tables. Any lower form of its own formula is ignored.", "The remaining notes are on the crystal's structure and ground state.", "The gap in r²SCAN is typically 20 to 30% too narrow, by our tests."], "structure": {"cell": {"a": 5.947, "c": 14.564}, "sites": [["Ba", "6a", 0, 0, 0.25], ["Zr", "6b", 0, 0, 0], ["O", "18e", 0.4921, 0, 0.25]], "relaxed_in": "r²SCAN", "starting_structure": "a calculated one from the Open Quantum Materials Database"}, "values": {"host_band_gap_eV": 4.7, "p_type_limit_above_valence_band_eV": 0.81, "n_type_limit_below_conduction_band_eV": -0.66, "growth_for_these_limits": "the best for each doping"}, "ground_state": {"method": "r²SCAN", "program": "our DFT code", "energy_above_hull_meV_per_atom": 0, "magnetic_order": "none"}, "notes_on_the_results": {"notes": ["p-type limit: 0.81 eV, counted from the valence-band top into the gap. With the Fermi level there, the O vacancy (2+) costs nothing. This is in the growth that favours p-type doping most, with chemical potentials, counted from the elements at 0 K, of −4.62 eV for Ba, −10.06 eV for Zr and −1.10 eV for O, in equilibrium with O₂ gas at 1000 K and 1 bar and solid Ba₄Zr₃O₁₀ from Alexandria.", "In that growth, with the Fermi level at the valence-band top, the formation energies, in the order in which the donors would pin it, are −1.61 eV for the O vacancy (2+), 1.73 eV for Zr on O (6+), 1.43 eV for interstitial Zr (4+), 0.92 eV for Zr on Ba (2+), 2.25 eV for Ba on O (4+), 3.59 eV for Zr on O (5+, spin 1/2), 6.62 eV for Zr on O (4+), 4.99 eV for interstitial Zr (3+, spin 1/2), 1.69 eV for the O vacancy (+, spin 1/2), 6.15 eV for Ba on O (3+, spin 1/2), 5.00 eV for interstitial Ba (2+), 10.28 eV for Zr on O (3+, spin 1/2), 4.90 eV for Zr on Ba (+, spin 1/2), 10.38 eV for Ba on O (2+), 14.21 eV for Zr on O (2+, spin 1), 7.46 eV for O on Zr (+, spin 1/2), 9.64 eV for interstitial Ba (+, spin 1/2) and 18.51 eV for Zr on O (+, spin 1/2). Around the O vacancy (2+), its 2 nearest Zr (at first 2.10 Å away) move about 0.15 Å outwards.", "n-type limit: −0.66 eV, counted from the conduction-band bottom into the gap, and so inside the band. Only with the Fermi level there would the Ba vacancy (2−) cost nothing. In a gap this wide, the error in that edge leaves it open whether n-type doping is hindered. This is in the growth that favours n-type doping most, with chemical potentials, counted from the elements at 0 K, of 0.00 eV for Ba, −0.03 eV for Zr and −5.98 eV for O, in equilibrium with elemental Ba and solid Zr₃O from the Materials Project.", "In that growth, with the Fermi level at the conduction-band bottom, the formation energies, in the order in which the acceptors would pin it, are 1.31 eV for the Ba vacancy (2−), 2.91 eV for the Zr vacancy (4−), 4.03 eV for O on Ba (4−), 2.61 eV for interstitial O (2−), 3.97 eV for Ba on Zr (2−), 6.23 eV for O on Ba (3−, spin 1/2), 9.88 eV for O on Zr (4−), 7.51 eV for the Zr vacancy (3−, spin 1/2), 10.39 eV for Zr on O (4−), 9.84 eV for Zr on O (3−, spin 1/2), 8.16 eV for O on Ba (2−), 13.11 eV for O on Zr (3−, spin 1/2), 8.86 eV for Zr on O (2−), 4.93 eV for interstitial O (−, spin 1/2), 9.96 eV for Ba on O (2−), 7.45 eV for Ba on Zr (−, spin 1/2), 15.74 eV for O on Zr (2−, spin 1), 8.01 eV for Zr on O (−, spin 1/2), 9.89 eV for Ba on O (−, spin 1/2) and 18.87 eV for O on Zr (−, spin 1/2). Where a defect costs more at a greater charge, by these energies it never takes that charge with the Fermi level in the gap. For O on Zr (6−) there is only a rough estimate from PBEsol, by which it would pin the Fermi level later. Around the Ba vacancy (2−), its 12 nearest O (at first 2.93 to 3.02 Å away) move about 0.1 Å outwards.", "Interstitial Ba (3+), O on Ba (2+), O on Ba (+) and O on Zr (2+) are left out, since each doesn't hold that charge here, and takes electrons from the valence band or from distant atoms. Ba on O (4−) and Ba on O (3−) are left out, since each doesn't hold that charge here, and gives electrons to the conduction band or to distant atoms. Whether a defect holds a charge was tested only in PBEsol or r²SCAN, so a state that is left out might be held with the Fermi level between r²SCAN's band edge and HSE06's. The n-type limit lies beyond r²SCAN's own band edge, so such a state could pin the Fermi level sooner. One of the runs for O on Zr (6−) gave no usable energy, so a cheaper form may have been missed. A hole or an electron in a wide orbital that is made of a band's own states is taken to move with that band's edge from r²SCAN to HSE06. The formation energies above include that change, which is 0.29 eV for interstitial Ba (+, spin 1/2), 0.72 eV for O on Zr (+, spin 1/2), 0.72 eV for the Zr vacancy (3−, spin 1/2) and 0.57 eV for Zr on O (2−).", "The remaining notes are on the crystal's structure and ground state.", "The crystal's structure is within 0.1 Å of space group Pm-3m."]}, "run_times": {"this_property": ["Our DFT code, r²SCAN single point, 2 runs (10 atoms): 6 s (4×4×4 k-mesh) and 10 s (7×7×7 k-mesh) on 4 vCPUs (AMD EPYC).", "Our DFT code, HSE06 single point (10 atoms, 50 k-points): 11 s on 16 vCPUs (AMD EPYC).", "Our DFT code, r²SCAN single point with band energies (10 atoms, 5×5×5 k-mesh, bands at 4 k-points): 7 s on 4 vCPUs (AMD EPYC).", "Our DFT code, r²SCAN DFPT Γ-point phonons, permittivity and Born charges with their ground state (10 atoms, 4×4×4 k-mesh, further k-points of its own for the field's response): 14 s on 16 vCPUs (AMD EPYC).", "pydefect, finite-size charge corrections, 106 runs: 1 to 3 s each on 4 vCPUs, summing to 4.2 min.", "Its runs, timed or not, include those on the perfect crystal, and any on an element, but not those behind its hull of competing phases."]}}